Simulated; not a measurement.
{"material": "amorphous SiO₂/largely crystalline HfO₂ with an oxide layer of 50% Hg and 50% Ta", "family": "dipole layers between amorphous silica and largely crystalline hafnia", "design": {"dopant": "Hg", "codopant": "Ta", "share": 50}, "added_cations_1e14_per_cm2": {"Hg": 3.63, "Ta": 3.63}, "method": "Learned potentials made this structure. NEP89 quenched the two films, and PET-MAD relaxed them, and then, with every mass set to 25 u, melted the middle of the stack at 5000 K, held it at 3200 K for 4.5 ps, cooled it to 1400 K in 9 ps and then to 100 K, and relaxed it. r²SCAN at 500 eV (PAW, Γ point, dipole correction) then relaxed it for up to 12 steps, towards 0.12 eV/Å. Atoms tagged 0 stayed where the potentials put them, and those tagged 2 moved as one body. The undoped stacks' and crystalline oxides' values were calculated beforehand in the DFT code, with the same PAW files. A threshold shift is the vacuum step of a blank, which is the same stack with a layer of HfO₂, less this stack's.", "check_against_measurements": "This method missed its check: for six elements, differences between mean shifts were 0.32 V off, where 0.25 was allowed and predicting no change gives 0.44. That supports a large change's direction, and not its size. The other quantities are unchecked. No measured shift was compared for Hg.", "limits": "There is no silicon channel, gate metal or fixed charge, and the layer was put at the interface by hand. The potentials have no explicit long-range electrostatics. PET-MAD's energies favour large dipoles more than r²SCAN's do, so it probably exaggerates differences between layers. The slab's free faces can set its gap. The melt's height is fixed by an assumed volume for each oxide, which the added thickness mostly repeats.", "note": "This is one small glass. Its step scatters from glass to glass by 0.6 to 1.2 V, depending on the layer, so only the mean of many is a prediction. A state's shares are as the DFT code divides it among the atoms, and another division would give other shares.", "zero_of_the_shifts": "The blank only adds HfO₂ to HfO₂, which should shift nothing, yet its vacuum step lies 0.26 ± 0.05 V from that of the stack with no layer, for an unknown cause. So the zero of these shifts is unsure by about that much, and those from the blank were mostly more negative than the measured ones.", "r2SCAN": {"vacuum_step_hafnia_less_silica_eV": -1.324, "slab_gap_eV": 3.365, "highest_filled_state_shares": {"O": 0.95, "Si": 0.0, "Hf": 0.05, "Hg": 0.0, "Ta": 0.0}, "lowest_empty_state_shares": {"O": 0.5, "Si": 0.03, "Hf": 0.02, "Hg": 0.38, "Ta": 0.06}, "threshold_shift_V": -0.505, "largest_force_left_eV_per_angstrom": 0.105, "dopants": {"Hg": {"effective_coordination_number": 2.07, "oxygen_bond_angstrom": 2.017, "share_of_its_oxygens_on_Si": 0.88, "share_of_its_oxygens_on_Hf": 0.12}, "Ta": {"effective_coordination_number": 4.94, "oxygen_bond_angstrom": 1.936, "share_of_its_oxygens_on_Si": 0.11, "share_of_its_oxygens_on_Hf": 0.67}}, "Si_O_Si_bridges": 41, "oxygens_on_one_Si": 14, "O_O_bonds": 0}, "structure_from_the_learned_potentials": {"cell_angstrom": [10.5, 10.5, 29.0], "elements": "O O Si O O Si O O O O Si Si O Si O O Si Si Si O Si O O O Si Si O O O O Si Si O O O O Si O O O O O Si O Si Si O Si O O O O Si O O O O O O O O Si O Si Si Si O O Si O O O O O Hf O O O O O O Hf Hf Hf Hf O Hf Hf O O O O O O O Hf O Hf O O O O O O Hf O Hf Hf O O Hf O Hf O O O O O Hf Hf Hf O O Hf O O O Hf O O O Hf Hf O O Hf O O O O Hf Hf O O Hg O O O O Ta Hg O O O Hg O O O O O Ta Ta O O Ta Hg", "tags": "1001110011011110011100101001010001101000000101000011000101100111111101012112212121111221111122222121122112221122212211111111222211122122121122221111111111111111111111", "positions_angstrom": [[2.139, 9.39, 16.971], [4.109, 6.675, 7.174], [1.584, 4.051, 7.697], [7.0, 0.635, 11.904], [7.329, 5.032, 10.792], [1.223, 4.626, 10.816], [2.352, 7.379, 5.42], [8.678, 5.124, 7.314], [3.364, 1.977, 9.811], [8.716, 3.324, 9.376], [1.629, 8.667, 6.141], [8.664, 8.679, 16.287], [5.02, 6.852, 13.297], [1.49, 9.275, 9.157], [8.262, 2.898, 11.966], [1.655, 8.47, 7.767], [7.398, 9.168, 8.23], [4.768, 7.618, 11.906], [8.098, 1.485, 12.746], [9.495, 0.641, 12.681], [3.836, 0.393, 5.999], [2.869, 3.189, 7.229], [5.755, 8.892, 11.67], [0.127, 3.354, 7.533], [9.764, 4.168, 16.083], [7.943, 5.652, 5.95], [7.91, 9.407, 5.13], [1.052, 8.292, 10.38], [6.96, 10.434, 7.31], [3.219, 8.098, 11.874], [5.672, 6.67, 7.594], [6.789, 10.482, 5.689], [5.194, 10.15, 5.449], [0.372, 10.442, 9.023], [2.93, 9.875, 9.593], [5.534, 3.272, 6.355], [1.693, 7.597, 11.705], [0.074, 8.82, 5.653], [6.182, 8.06, 8.289], [6.534, 6.389, 6.262], [7.602, 4.289, 5.078], [2.514, 9.981, 5.747], [3.943, 3.288, 5.999], [5.35, 0.312, 9.86], [9.007, 8.393, 5.856], [6.413, 10.1, 10.831], [3.984, 0.674, 7.604], [2.973, 6.073, 6.168], [8.116, 2.613, 6.98], [3.692, 1.853, 5.245], [10.106, 4.572, 11.142], [1.592, 4.48, 9.263], [9.042, 3.619, 7.828], [3.614, 4.779, 5.345], [7.008, 1.477, 5.045], [5.116, 6.601, 10.691], [8.846, 6.849, 5.303], [5.834, 4.325, 18.562], [7.747, 9.96, 16.041], [8.65, 8.45, 7.454], [5.913, 5.393, 8.562], [3.908, 0.589, 9.204], [7.75, 1.721, 14.297], [8.592, 3.988, 10.846], [3.665, 2.971, 11.051], [5.803, 5.238, 10.185], [1.721, 6.01, 11.444], [2.187, 3.527, 11.525], [7.038, 2.917, 5.814], [7.615, 9.61, 9.788], [1.665, 5.462, 6.919], [2.668, 1.188, 15.776], [0.455, 5.97, 23.949], [3.838, 7.822, 18.398], [2.34, 4.233, 19.814], [8.095, 7.711, 21.94], [5.375, 0.716, 22.135], [0.389, 4.161, 19.004], [8.14, 2.459, 23.895], [3.945, 9.481, 20.348], [0.45, 2.47, 23.954], [5.272, 9.525, 18.81], [2.452, 7.768, 19.923], [0.004, 6.025, 18.662], [2.636, 7.357, 16.673], [0.448, 9.472, 23.955], [6.848, 4.21, 23.522], [8.04, 7.858, 19.806], [9.334, 9.426, 20.224], [1.866, 5.927, 15.469], [8.895, 8.271, 17.899], [10.228, 9.158, 16.0], [8.095, 4.208, 21.937], [8.14, 9.456, 23.901], [5.375, 4.215, 22.132], [1.597, 7.721, 23.526], [0.125, 0.718, 22.138], [2.602, 0.788, 19.823], [2.845, 7.727, 21.939], [6.465, 1.021, 18.787], [5.802, 2.131, 16.488], [8.095, 0.707, 21.942], [5.375, 7.719, 22.134], [9.204, 2.218, 20.196], [7.582, 1.42, 16.217], [0.123, 7.72, 22.139], [4.26, 2.466, 22.421], [6.846, 7.711, 23.525], [3.938, 0.568, 18.236], [1.827, 0.866, 13.212], [1.595, 0.72, 23.529], [8.145, 5.955, 23.895], [9.511, 2.465, 22.424], [4.55, 0.324, 14.385], [5.699, 2.464, 23.949], [2.891, 9.472, 23.9], [2.196, 5.556, 17.982], [1.452, 2.402, 20.142], [5.039, 2.447, 18.31], [0.351, 9.633, 18.059], [10.371, 2.32, 18.581], [1.221, 0.934, 18.188], [3.51, 8.44, 15.228], [8.084, 0.564, 19.858], [2.846, 4.218, 21.936], [2.896, 5.97, 23.89], [2.893, 2.474, 23.898], [9.513, 5.964, 22.423], [9.595, 5.48, 16.994], [8.274, 7.419, 15.375], [4.021, 5.842, 20.122], [9.509, 9.467, 22.427], [6.844, 0.71, 23.526], [6.774, 9.423, 20.133], [5.702, 5.964, 23.946], [4.263, 5.967, 22.418], [9.159, 6.242, 20.124], [0.125, 4.215, 22.138], [1.416, 6.072, 20.329], [1.46, 9.536, 19.869], [1.6, 4.218, 23.524], [4.258, 9.468, 22.425], [5.698, 9.464, 23.953], [2.846, 0.724, 21.943], [6.571, 7.226, 14.404], [4.057, 2.441, 20.221], [9.169, 0.601, 18.083], [1.049, 7.691, 18.225], [3.303, 3.512, 14.789], [3.783, 10.119, 16.05], [0.629, 10.151, 14.369], [5.382, 9.481, 16.855], [4.311, 5.888, 16.683], [0.798, 3.526, 16.357], [10.186, 0.355, 10.835], [0.726, 7.878, 12.995], [6.36, 7.258, 18.745], [4.791, 4.037, 10.569], [3.237, 3.378, 17.889], [8.943, 2.912, 16.802], [5.011, 5.974, 18.454], [2.527, 4.33, 16.285], [4.219, 2.213, 12.352], [9.499, 4.497, 14.535], [3.314, 1.69, 13.989], [10.345, 6.22, 13.837]]}, "structure_after_r2SCAN": {"cell_angstrom": [10.5, 10.5, 29.0], "elements": "O O Si O O Si O O O O Si Si O Si O O Si Si Si O Si O O O Si Si O O O O Si Si O O O O Si O O O O O Si O Si Si O Si O O O O Si O O O O O O O O Si O Si Si Si O O Si O O O O O Hf O O O O O O Hf Hf Hf Hf O Hf Hf O O O O O O O Hf O Hf O O O O O O Hf O Hf Hf O O Hf O Hf O O O O O Hf Hf Hf O O Hf O O O Hf O O O Hf Hf O O Hf O O O O Hf Hf O O Hg O O O O Ta Hg O O O Hg O O O O O Ta Ta O O Ta Hg", "tags": "1001110011011110011100101001010001101000000101000011000101100111111101012112212121111221111122222121122112221122212211111111222211122122121122221111111111111111111111", "positions_angstrom": [[2.417, 9.335, 16.906], [4.109, 6.675, 7.174], [1.584, 4.051, 7.697], [7.181, 0.601, 11.907], [7.363, 5.031, 10.783], [1.279, 4.614, 10.813], [2.352, 7.379, 5.42], [8.678, 5.124, 7.314], [3.377, 1.916, 9.838], [8.735, 3.322, 9.375], [1.629, 8.667, 6.141], [8.953, 8.576, 16.225], [5.22, 6.862, 13.273], [1.625, 9.276, 9.166], [8.314, 2.924, 11.972], [1.655, 8.47, 7.767], [7.398, 9.168, 8.23], [4.876, 7.629, 11.905], [8.256, 1.495, 12.731], [9.7, 0.74, 12.676], [3.836, 0.393, 5.999], [2.869, 3.189, 7.229], [5.82, 8.921, 11.634], [0.127, 3.354, 7.533], [10.14, 4.072, 16.025], [7.943, 5.652, 5.95], [7.91, 9.407, 5.13], [1.157, 8.332, 10.409], [6.96, 10.434, 7.31], [3.318, 8.071, 11.926], [5.672, 6.67, 7.594], [6.789, 10.482, 5.689], [5.194, 10.15, 5.449], [0.609, 10.532, 9.049], [3.118, 9.765, 9.573], [5.534, 3.272, 6.355], [1.795, 7.592, 11.708], [0.074, 8.82, 5.653], [6.182, 8.06, 8.289], [6.534, 6.389, 6.262], [7.602, 4.289, 5.078], [2.514, 9.981, 5.747], [3.943, 3.288, 5.999], [5.458, 0.385, 9.864], [9.007, 8.393, 5.856], [6.511, 10.127, 10.823], [3.984, 0.674, 7.604], [2.973, 6.073, 6.168], [8.116, 2.613, 6.98], [3.692, 1.853, 5.245], [10.16, 4.569, 11.123], [1.636, 4.455, 9.262], [9.042, 3.619, 7.828], [3.614, 4.779, 5.345], [7.008, 1.477, 5.045], [5.158, 6.59, 10.696], [8.846, 6.849, 5.303], [6.18, 4.222, 18.575], [8.105, 9.89, 15.906], [8.65, 8.45, 7.454], [5.913, 5.393, 8.562], [3.995, 0.566, 9.207], [7.929, 1.71, 14.289], [8.637, 3.998, 10.839], [3.717, 2.943, 11.043], [5.833, 5.226, 10.181], [1.783, 6.012, 11.404], [2.251, 3.523, 11.532], [7.038, 2.917, 5.814], [7.677, 9.602, 9.771], [1.665, 5.462, 6.919], [3.038, 1.181, 15.83], [0.738, 5.846, 23.916], [4.147, 7.725, 18.348], [2.628, 4.128, 19.789], [8.379, 7.587, 21.907], [5.658, 0.592, 22.102], [0.709, 4.054, 18.933], [8.423, 2.336, 23.861], [4.224, 9.361, 20.32], [0.733, 2.346, 23.921], [5.567, 9.446, 18.814], [2.752, 7.663, 19.884], [0.323, 5.924, 18.61], [2.924, 7.305, 16.641], [0.731, 9.349, 23.922], [7.131, 4.087, 23.488], [8.34, 7.727, 19.76], [9.632, 9.311, 20.162], [2.216, 5.874, 15.41], [9.158, 8.195, 17.841], [10.537, 9.005, 15.96], [8.379, 4.085, 21.903], [8.423, 9.332, 23.867], [5.658, 4.092, 22.098], [1.881, 7.597, 23.493], [0.408, 0.594, 22.105], [2.866, 0.69, 19.8], [3.129, 7.603, 21.906], [6.666, 0.927, 18.944], [6.16, 2.015, 16.557], [8.379, 0.584, 21.909], [5.658, 7.595, 22.1], [9.48, 2.099, 20.18], [7.931, 1.335, 16.189], [0.406, 7.597, 22.106], [4.543, 2.342, 22.388], [7.129, 7.587, 23.491], [4.204, 0.469, 18.212], [2.032, 0.854, 13.284], [1.879, 0.597, 23.496], [8.428, 5.831, 23.862], [9.794, 2.341, 22.39], [4.812, 0.254, 14.362], [5.982, 2.34, 23.916], [3.174, 9.348, 23.866], [2.477, 5.506, 17.934], [1.724, 2.303, 20.126], [5.339, 2.368, 18.334], [0.615, 9.537, 18.039], [10.631, 2.227, 18.575], [1.469, 0.837, 18.177], [3.926, 8.361, 15.284], [8.36, 0.441, 19.846], [3.13, 4.095, 21.902], [3.179, 5.847, 23.857], [3.176, 2.35, 23.864], [9.796, 5.841, 22.389], [9.945, 5.395, 16.922], [8.507, 7.32, 15.334], [4.319, 5.731, 20.088], [9.792, 9.344, 22.393], [7.128, 0.587, 23.493], [7.078, 9.271, 20.106], [5.986, 5.84, 23.912], [4.546, 5.844, 22.384], [9.479, 6.133, 20.08], [0.408, 4.092, 22.104], [1.716, 5.968, 20.289], [1.754, 9.429, 19.823], [1.884, 4.094, 23.491], [4.542, 9.344, 22.391], [5.981, 9.34, 23.919], [3.129, 0.601, 21.909], [6.789, 7.211, 14.358], [4.324, 2.323, 20.205], [9.388, 0.524, 18.031], [1.346, 7.614, 18.194], [3.698, 3.462, 14.757], [4.117, 10.073, 16.083], [0.873, 10.105, 14.395], [5.76, 9.496, 16.865], [4.612, 5.734, 16.652], [1.181, 3.478, 16.26], [10.411, 0.452, 10.849], [0.856, 7.861, 13.018], [6.674, 7.105, 18.698], [4.822, 4.016, 10.531], [3.571, 3.357, 17.904], [9.329, 2.813, 16.751], [5.313, 5.846, 18.422], [2.906, 4.297, 16.238], [4.338, 2.189, 12.317], [9.832, 4.372, 14.479], [3.579, 1.629, 14.008], [10.579, 6.154, 13.852]]}, "run_times": ["melt and quench of 2 cells with the learned potential PET-MAD, 64 runs (166 atoms): 2,967 to 5,848 s each on 4 vCPUs (AMD EPYC, Intel Xeon).", "r²SCAN relaxation, 120 runs (166 atoms): 178 to 1,209 s each on 16 vCPUs (AMD EPYC, Intel Xeon).", "HSE06 single point, 3 runs (166 atoms): 631 to 930 s each on 16 vCPUs (AMD EPYC, Intel Xeon)."]}